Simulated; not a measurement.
{"title": "the first reaction of ClF₃ near the Si–Si back bond of (*Si)₃SiF, on Si(111), with one F on each top Si atom", "sort": "an etchant's first reaction at a bond", "process": "chemical etching, by neutral molecules or atoms in a vacuum, with no ions, light or solvent", "equation": "the surface + ClF₃(g) → ClF (near the surface, with no covalent bond to it) + F (on a further Si49) + F (on the site's own Si46), with the surface's Si37–Si46 (the named bond) and Si40–Si49 parted, and Si37–Si40 formed", "notation": "A star marks an atom that is bound to the rest of the solid, a dot a dangling bond, and (g) one molecule or atom in the gas.", "surface": "Si(111), with one F on each top Si atom.", "molecules": ["ClF₃, chlorine trifluoride"], "method": {"slab": "The slab was cut from the bulk crystal, with 3 bilayers and an H-capped back. The lowest bilayer and its H are held. For this record DFT relaxed all but the 27 held atoms of the slab's 72 (Si₅₄H₉F₉), in a periodic cell of 11.53 by 11.53 Å at 120° (1.15 nm²) that is 27.5 Å high.", "dft": "Plane-wave PAW DFT, with a cutoff of 570 eV (around which the plane waves fade out), a 2×2 mesh of k-points shifted from Γ by 0.5 and 0.5 of a step, Gaussian smearing of 0.01 eV and a dipole correction. Each gas is one molecule in a box, at the same cutoff. Structures were converged on r²SCAN+rVV10's own forces, to 0.03 eV/Å unless a doubt says otherwise, by our optimiser, in which a learned potential only chooses the next point. Each energy is then a single point with a search for lower electronic states, magnetic ones included. The values in HSE06-D3(BJ), rev-vdW-DF2 and RPBE are such single points on r²SCAN+rVV10's structures, and not those methods' own minima or saddles. RPBE has no dispersion term, so can put a state that dispersion binds, as it does a large adsorbed molecule, far too high.", "search": "Paths were searched with the potential PET-MAD (PET-MAD-S 1.6, learned from r²SCAN without spin), with D3(BJ) added. From 14 choices of reacting atoms it relaxed 98 poses with the bonds half made, tried to climb from 19 of them to saddles, and drove the bonds from 10 other starts, and found 14 paths, repeats included. The choices were of these sorts: end on; side on. One of the lowest paths was then tried in DFT. Each saddle has a negative curvature in DFT, and was followed down on both sides. A lower path, or another reaction altogether, may exist. Any barrier between the gas and the path's start wasn't searched for in DFT. Beside those counts, a second search from 37 new starts, with another learned potential, offered DFT no further path. Paths that begin after some other reaction were refused. ", "zero_point_terms": "They are harmonic, from the vibrations of 18 atoms at and around the reacting bonds, with all the others held.", "warnings": "The optimiser's points go through the program's interface for dynamics, which can warn of a trajectory's energy whenever the search jumps to an unrelated structure. A real change of electronic state at a given structure shows against its single point, and is then listed as a doubt."}, "known_errors": ["Where 17 saddles from the same search were set against experiments, mostly for small molecules on silicon and metals, r²SCAN+rVV10's energy from the gas was off by 0.38 eV on average (70% of their mean size), and too low in 16. Against seven measured activation energies of eliminations from silanes, halodisilanes and germanes in the gas, r²SCAN+rVV10 with zero-point terms was off by 0.18 eV on average (8%), and missed our mark on the changes between like reactions (0.28 eV off, or about 100% of their mean size). On those molecules ωB97M-V (7%) and CCSD(T) (5%) met our marks. The highest step of one atom's removal didn't predict the measured activation energies of eight whole etches of Si and SiO₂, and missed our mark. Three of those, all by halogens or their atoms, had a stage for which no path to a stable product was found, and the other five were off by 0.8 eV on average (about 80%).", "In a random 44 steps with a whole barrier, a harder search from another seed moved that by a mean 0.04 eV (3%), and lowered no highest saddle by over 0.05 eV, but in two it found only a barrier 0.3 or 0.5 eV (5 or 48%) higher. Of eight with a partial or stray path, it lowered one by 1.05 eV (75% of those barriers' mean). Of 11 with no barrier, it gave a saddle in one. ", "Energies are electronic ones, extrapolated to no smearing, with no zero-point, thermal or entropy terms and no spin–orbit coupling. They hold for this slab and coverage, and the slab's size wasn't varied for this case.", "Only this bond was searched, so the etchant may react more easily at another. "], "doubts": ["The full, ordered layer is an idealised ending.", "Some of these results are doubtful; see the notes after them."], "reacting_bonds": {"mechanism_searched": "A search for the cleavage of just this bond found no path from the whole etchant and surface. So this one asked only for one Cl–F bond's parting beside it, and the equation tells what followed.", "bonds_to_break": ["F74–Cl73"], "other_pairs_that_may_bond_or_part": ["Si37–Si40", "Si37–Si46", "Si40–Si49", "Si46–F74", "Si49–F75", "Cl73–F75"]}, "outcome": "One saddle was found on the path. ", "values": [{"quantity": "barrier", "definition": "The energy of the saddle less that of the path's start.", "eV": {"r²SCAN+rVV10": 0.19, "HSE06-D3(BJ)": 0.33, "rev-vdW-DF2": 0.09, "RPBE": 0.12}, "agreement": "The slab's 3 methods with dispersion span 0.24 eV, or 126% of r²SCAN+rVV10's value.", "zero_point_term_to_add_eV": {"r²SCAN+rVV10": -0.04}}, {"quantity": "saddle's energy from the gas", "definition": "The energy of the saddle less that of the reactants apart. It's negative where the saddle lies below the gas's level.", "eV": {"r²SCAN+rVV10": -0.13, "HSE06-D3(BJ)": 0.18, "rev-vdW-DF2": -0.1, "RPBE": 0.55}, "agreement": "The slab's 3 methods with dispersion disagree on the sign, and span 0.31 eV, or 238% of r²SCAN+rVV10's value. RPBE, without dispersion, has the opposite sign to r²SCAN+rVV10.", "zero_point_term_to_add_eV": {"r²SCAN+rVV10": -0.01}}, {"quantity": "reverse barrier", "definition": "The energy of the saddle less that of the path's end.", "eV": {"r²SCAN+rVV10": 5.06, "HSE06-D3(BJ)": 5.2, "rev-vdW-DF2": 4.6, "RPBE": 4.58}, "agreement": "The slab's 3 methods with dispersion span 0.60 eV, or 12% of r²SCAN+rVV10's value.", "zero_point_term_to_add_eV": {"r²SCAN+rVV10": -0.03}}, {"quantity": "largest rise", "definition": "Each method's own largest rise from one state to a later one, between the reactants and the products, among the states that it calculated. In r²SCAN+rVV10 it's from the path's start to the saddle.", "eV": {"r²SCAN+rVV10": 0.19, "HSE06-D3(BJ)": 0.33, "rev-vdW-DF2": 0.09, "RPBE": 0.55}, "agreement": "The slab's 3 methods with dispersion span 0.24 eV, or 126% of r²SCAN+rVV10's value.", "zero_point_term_to_add_eV": {"r²SCAN+rVV10": -0.04}}, {"quantity": "adsorption energy", "definition": "The energy of the path's start less that of the reactants apart. It's negative where the gas binds, before it reacts. Only places near the reacting sites were searched.", "eV": {"r²SCAN+rVV10": -0.32, "HSE06-D3(BJ)": -0.15, "rev-vdW-DF2": -0.19, "RPBE": 0.44}, "agreement": "The slab's 3 methods with dispersion agree on the sign, and span 0.17 eV, or 53% of r²SCAN+rVV10's value. RPBE, without dispersion, has the opposite sign to r²SCAN+rVV10.", "zero_point_term_to_add_eV": {"r²SCAN+rVV10": 0.03}}, {"quantity": "reaction energy", "definition": "The energy of the path's end less that of the reactants apart. It's negative where the step releases energy. The product is the minimum in which this path ends, and may not be the lowest.", "eV": {"r²SCAN+rVV10": -5.19, "HSE06-D3(BJ)": -5.02, "rev-vdW-DF2": -4.71, "RPBE": -4.03}, "agreement": "The slab's 3 methods with dispersion agree on the sign, and span 0.48 eV, or 9% of r²SCAN+rVV10's value. RPBE, without dispersion, has the same sign as r²SCAN+rVV10.", "zero_point_term_to_add_eV": {"r²SCAN+rVV10": 0.01}}], "rate_constants": {"about": "log₁₀ of rates in s⁻¹ over one saddle at one site, by harmonic transition-state theory. Each takes its method's energies, and r²SCAN+rVV10's quantum vibrations of the atoms that the zero-point terms cover, with those under 50 cm⁻¹ raised to that. The spread is that of the methods with dispersion. It isn't the whole error, since tunnelling, other paths, anharmonic motion and the other atoms' entropy are left out. None is given where a barrier is too low for the theory, or from a molecule that the method binds by under 3kT. They haven't been checked against measurements, and aren't rates of growth or etching.", "tables": [{"of": "From the gas over the saddle. It's for a free site and an ideal gas at 1 Torr, and holds while adsorbed molecules mostly desorb again. None is given where they would mostly fill the site.", "rates": [{"celsius": 25, "log10_per_second": {"r²SCAN+rVV10": 2.9, "HSE06-D3(BJ)": -2.3, "rev-vdW-DF2": 2.5, "RPBE": -8.6}, "spread_in_decades": 5.2}, {"celsius": 250, "log10_per_second": {"r²SCAN+rVV10": 2.3, "HSE06-D3(BJ)": -0.7, "rev-vdW-DF2": 2.1, "RPBE": -4.2}, "spread_in_decades": 3.0}, {"celsius": 600, "log10_per_second": {"r²SCAN+rVV10": 2.2, "HSE06-D3(BJ)": 0.4, "rev-vdW-DF2": 2.1, "RPBE": -1.7}, "spread_in_decades": 1.8}]}, {"of": "From the path's start over the saddle. The molecule can desorb instead, so this doesn't rank gases by how readily they react.", "rates": [{"celsius": 25, "log10_per_second": {"r²SCAN+rVV10": 10.0, "HSE06-D3(BJ)": 7.6, "rev-vdW-DF2": 11.7, "RPBE": null}, "spread_in_decades": 4.1}, {"celsius": 250, "log10_per_second": {"r²SCAN+rVV10": 11.2, "HSE06-D3(BJ)": null, "rev-vdW-DF2": null, "RPBE": null}}, {"celsius": 600, "log10_per_second": {"r²SCAN+rVV10": 11.9, "HSE06-D3(BJ)": null, "rev-vdW-DF2": null, "RPBE": null}}]}, {"of": "Backwards from the path's end over the saddle.", "rates": [{"celsius": 25, "log10_per_second": {"r²SCAN+rVV10": -73.5, "HSE06-D3(BJ)": -75.9, "rev-vdW-DF2": -65.8, "RPBE": -65.5}, "spread_in_decades": 10.1}, {"celsius": 250, "log10_per_second": {"r²SCAN+rVV10": -37.0, "HSE06-D3(BJ)": -38.3, "rev-vdW-DF2": -32.6, "RPBE": -32.4}, "spread_in_decades": 5.7}, {"celsius": 600, "log10_per_second": {"r²SCAN+rVV10": -17.5, "HSE06-D3(BJ)": -18.3, "rev-vdW-DF2": -14.9, "RPBE": -14.8}, "spread_in_decades": 3.4}]}]}, "notes": ["In the potential, 2 of the 14 paths that were found reached the product with no saddle."], "states": {"about": "All of these are r²SCAN+rVV10's, unless a key names another method. An atom's number is its place in the cell, and a bonded neighbour is any atom within about 1.3 times the sum of the covalent radii, which at a saddle can be a mere contact. Energies count from the surface before the step, with any arriving gas far away. An imaginary wavenumber is from DFT's curvature along a direction that the optimiser's model gave, so its size is a lower limit. Bader's charges are left out where their basins were doubtful, and on a slab with covalent bonds between like atoms, where their signs can mislead. Löwdin's are on another scale, and are too positive by the electrons that their orbitals miss, as their mean shows. A slab's gap and edges are those of the whole thin slab at its k-points, surface states and underside included, so they aren't the material's own. Those points omit Γ, so they can overstate even the slab's gap, and serve only to compare states. Where a molecule has no bound empty level, its LUMO is a state of its box. The dipole is the whole cell's, and is positive where its positive end is on top.", "in_order": [{"state": "the surface before the step", "is": "a minimum", "lengths_Å": {"Si37–Si40": 3.84, "Si37–Si46": 2.34, "Si40–Si49": 2.34}, "bonded_neighbours_Å": {"Si37": "Si46 2.34, Si50 2.34, Si49 2.35, Si31 2.36", "Si40": "Si49 2.34, Si53 2.34, Si52 2.35, Si34 2.36", "Si46": "F64 1.60, Si37 2.34, Si45 2.34, Si43 2.35", "Si49": "F67 1.60, Si40 2.34, Si39 2.34, Si37 2.35"}, "loewdin_charges_e": {"Si37": -0.1, "Si40": -0.1, "Si46": 0.73, "Si49": 0.73, "mean of all atoms": 0.05}, "gap_eV": {"r²SCAN+rVV10": 1.29, "HSE06-D3(BJ)": 1.73}, "band_edges_from_the_vacuum_eV": {"r²SCAN+rVV10": {"highest_filled": -6.8, "lowest_empty": -5.51}, "HSE06-D3(BJ)": {"highest_filled": -7.18, "lowest_empty": -5.45}}, "dipole_e_Å": -1.21}, {"state": "the arriving gas", "is": "a molecule of ClF₃", "lengths_Å": {"F74–Cl73": 1.71, "Cl73–F75": 1.61}, "bonded_neighbours_Å": {"Cl73": "F75 1.61, F74 1.71, F76 1.71", "F74": "Cl73 1.71", "F75": "Cl73 1.61"}, "loewdin_charges_e": {"Cl73": 1.3, "F74": -0.4, "F75": -0.25, "mean of all atoms": 0.07}, "homo_lumo_gap_eV": {"r²SCAN+rVV10": 3.45, "HSE06-D3(BJ)": 5.12}}, {"state": "the path's start", "is": "a minimum", "energy_eV": -0.32, "lengths_Å": {"F74–Cl73": 1.81, "Si37–Si40": 3.85, "Si37–Si46": 2.35, "Si40–Si49": 2.33, "Si46–F74": 2.8, "Si49–F75": 4.14, "Cl73–F75": 1.6}, "bonded_neighbours_Å": {"Si37": "Si50 2.34, Si46 2.35, Si49 2.35, Si31 2.37", "Si40": "Si49 2.33, Si34 2.34, Si53 2.34, Si52 2.34", "Si46": "F64 1.62, Si43 2.34, Si37 2.35, Si45 2.35", "Si49": "F67 1.61, Si40 2.33, Si37 2.35, Si39 2.36", "Cl73": "F75 1.60, F76 1.68, F74 1.81", "F74": "Cl73 1.81", "F75": "Cl73 1.60"}, "loewdin_charges_e": {"Si37": -0.09, "Si40": -0.11, "Si46": 0.71, "Si49": 0.73, "Cl73": 1.32, "F74": -0.44, "F75": -0.23, "mean of all atoms": 0.05}, "gap_eV": {"r²SCAN+rVV10": 0.91, "HSE06-D3(BJ)": 1.72}, "dipole_e_Å": -0.91}, {"state": "the saddle", "is": "a saddle", "energy_eV": -0.13, "lengths_Å": {"F74–Cl73": 1.99, "Si37–Si40": 3.88, "Si37–Si46": 2.37, "Si40–Si49": 2.34, "Si46–F74": 1.98, "Si49–F75": 4.19, "Cl73–F75": 1.64}, "imaginary_wavenumber_per_cm": 170, "bonded_neighbours_Å": {"Si37": "Si50 2.34, Si49 2.35, Si31 2.36, Si46 2.37", "Si40": "Si49 2.34, Si53 2.34, Si34 2.35, Si52 2.35", "Si46": "F64 1.65, F74 1.98, Si45 2.36, Si37 2.37, Si43 2.42", "Si49": "F67 1.61, Si40 2.34, Si39 2.35, Si37 2.35", "Cl73": "F75 1.64, F76 1.65, F74 1.99", "F74": "Si46 1.98, Cl73 1.99", "F75": "Cl73 1.64"}, "loewdin_charges_e": {"Si37": -0.08, "Si40": -0.1, "Si46": 0.8, "Si49": 0.72, "Cl73": 1.23, "F74": -0.44, "F75": -0.24, "mean of all atoms": 0.05}, "gap_eV": {"r²SCAN+rVV10": 0.18, "HSE06-D3(BJ)": 0.6}, "dipole_e_Å": -0.73}, {"state": "the path's end", "is": "a minimum", "energy_eV": -5.19, "lengths_Å": {"F74–Cl73": 4.34, "Si37–Si40": 2.46, "Si37–Si46": 3.98, "Si40–Si49": 3.18, "Si46–F74": 1.6, "Si49–F75": 1.59, "Cl73–F75": 3.21}, "bonded_neighbours_Å": {"Si37": "Si49 2.30, Si50 2.37, Si31 2.39, Si40 2.46", "Si40": "Si34 2.32, Si53 2.33, Si52 2.38, Si37 2.46", "Si46": "F64 1.59, F74 1.60, Si43 2.34, Si45 2.36", "Si49": "F67 1.59, F75 1.59, Si37 2.30, Si39 2.35", "Cl73": "F76 1.63", "F74": "Si46 1.60", "F75": "Si49 1.59"}, "loewdin_charges_e": {"Si37": -0.06, "Si40": -0.07, "Si46": 1.22, "Si49": 1.25, "Cl73": 0.34, "F74": -0.46, "F75": -0.45, "mean of all atoms": 0.05}, "gap_eV": {"r²SCAN+rVV10": 1.44, "HSE06-D3(BJ)": 1.86}, "dipole_e_Å": -1.29}]}, "structures": {"about": "Positions in Å of the reacting groups and the atoms that hold them, with the vacuum along +z. The minima and saddles are r²SCAN+rVV10's. The slab is periodic in its plane, so two bonded atoms may be printed a cell apart.", "the path's start": "Si31 5.77 5.54 11.44; Si34 9.61 5.55 11.38; Si37 5.77 5.54 13.81; Si39 7.67 2.23 13.84; Si40 9.62 5.55 13.71; Si43 1.91 5.55 13.72; Si45 3.85 2.22 13.82; Si46 3.81 4.46 14.53; Si49 7.73 4.47 14.56; Si50 5.76 7.77 14.53; Si52 11.53 4.45 14.50; Si53 9.62 7.76 14.50; F64 3.57 4.60 16.13; F67 7.97 4.65 16.14; Cl73 5.37 3.57 17.87; F74 5.79 3.31 16.13; F75 6.73 2.79 18.21; F76 5.07 3.77 19.51", "the saddle": "Si31 5.76 5.55 11.43; Si34 9.61 5.55 11.40; Si37 5.77 5.56 13.79; Si39 7.67 2.23 13.80; Si40 9.65 5.54 13.74; Si43 2.00 5.50 13.73; Si45 3.84 2.21 13.79; Si46 3.92 4.39 14.70; Si49 7.72 4.47 14.53; Si50 5.77 7.78 14.53; Si52 11.58 4.45 14.50; Si53 9.63 7.75 14.51; F64 3.26 4.76 16.16; F67 7.82 4.53 16.13; Cl73 4.88 3.81 17.86; F74 5.28 3.62 15.92; F75 6.28 3.02 18.18; F76 4.56 3.96 19.47", "the path's end": "Si31 5.87 5.50 11.47; Si34 9.62 5.60 11.30; Si37 6.72 5.63 13.70; Si39 7.66 2.04 13.86; Si40 9.18 5.70 13.58; Si43 1.51 5.49 13.74; Si45 3.83 2.28 13.85; Si46 3.17 4.29 14.89; Si49 7.10 3.90 15.18; Si50 5.93 7.70 14.52; Si52 11.01 4.46 14.46; Si53 9.55 7.82 14.45; F64 2.55 3.83 16.29; F67 8.24 4.38 16.18; Cl73 3.83 2.28 18.27; F74 4.25 5.40 15.28; F75 5.92 3.48 16.15; F76 4.98 1.45 19.09"}, "notes_on_the_results": {"doubts": ["A lower electronic state turned up at the path's end, and was relaxed there. The path itself was followed in a higher one."]}, "run_times": ["search for the step's paths with the learned potential PET-MAD and D3(BJ), 2 runs (76 atoms): 1,344 to 4,686 s each on 16 vCPUs (AMD EPYC, Intel Xeon).", "starts for a second search with the learned potential PET-MAD and D3(BJ), 2 runs (76 atoms): 190 to 216 s each on 8 vCPUs (Intel Xeon).", "searches for saddles and their ends with a learned potential, and not DFT, 2 runs (76 atoms): 45 to 144 s each on one shared H100.", "search for the lowest product with the learned potential PET-MAD and D3(BJ) (76 atoms): 126 s on 16 vCPUs (Intel Xeon).", "r²SCAN+rVV10 relaxation, with the learned potential PET-MAD choosing the steps, 8 runs (72 to 76 atoms): 40 to 498 s each on 16 vCPUs (AMD EPYC, AMD EPYC 9755, Intel Xeon).", "r²SCAN+rVV10 single point, with a search for lower electronic states, 14 runs (72 to 76 atoms): 42 to 305 s each on 16 vCPUs (AMD EPYC, Intel Xeon).", "r²SCAN+rVV10 relaxation of a molecule in the DFT code, with the learned potential PET-MAD choosing the steps (4 atoms): 16 s on 8 vCPUs (AMD EPYC).", "r²SCAN+rVV10 single point of a molecule in the DFT code, with a search for lower electronic states (4 atoms): 16 s on 8 vCPUs (AMD EPYC).", "r²SCAN+rVV10 search for saddles and their ends in the DFT code, with the learned potential PET-MAD choosing the steps (76 atoms): 13,316 s on 16 vCPUs (Intel Xeon).", "rev-vdW-DF2 single point of a molecule in the DFT code, with a search for lower electronic states (4 atoms): 15 s on 8 vCPUs (AMD EPYC).", "RPBE single point of a molecule in the DFT code, with a search for lower electronic states (4 atoms): 6 s on 8 vCPUs (AMD EPYC).", "HSE06-D3(BJ) single point of a molecule in the DFT code, with a search for lower electronic states (4 atoms): 34 s on 8 vCPUs (Intel Xeon).", "rev-vdW-DF2 single point, with a search for lower electronic states (72 atoms): 86 s on 16 vCPUs (Intel Xeon).", "RPBE single point, with a search for lower electronic states (72 atoms): 44 s on 16 vCPUs (Intel Xeon).", "HSE06-D3(BJ) single point, with a search for lower electronic states (72 atoms): 258 s on 16 vCPUs (AMD EPYC).", "rev-vdW-DF2 single points on 3 structures in the DFT code, with a search for lower electronic states, 2 runs (76 atoms): 224 to 751 s each on 16 vCPUs (AMD EPYC, Intel Xeon).", "RPBE single points on 3 structures in the DFT code, with a search for lower electronic states, 2 runs (76 atoms): 166 to 419 s each on 16 vCPUs (AMD EPYC).", "HSE06-D3(BJ) single points on 3 structures in the DFT code, with a search for lower electronic states, 2 runs (76 atoms): 50 to 96 s each on one H100.", "r²SCAN+rVV10 force constants by finite differences in the DFT code, 8 runs (72 to 76 atoms): 529 to 1,427 s each on 16 vCPUs (AMD EPYC, Intel Xeon, Intel Xeon 6975P-C).", "r²SCAN+rVV10 force constants by finite differences in the DFT code (4 atoms): 137 s on 8 vCPUs (Intel Xeon).", "search for open lines to the bond with the learned potential PET-MAD and D3(BJ) (76 atoms): 591 s on 16 vCPUs (AMD EPYC).", "r²SCAN+rVV10 search for a direct attack in the DFT code, with the learned potential PET-MAD choosing the steps (76 atoms): 927 s on 16 vCPUs (Intel Xeon)."]}